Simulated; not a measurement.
{"formula": "Cs2Cu2HgCl6", "space_group": "C2/m", "property": "spin–orbit splittings at the band edges", "method": {"name": "r²SCAN with spin–orbit coupling", "program": "dft", "known_error": "In our tests on 11 semiconductors with no atom heavier than tellurium, r²SCAN's split-off energies were typically 5% under the measured ones (in Carrier and Wei, arXiv:cond-mat/0403409), while its gaps are usually too narrow, and its spin splittings have had only one test against measurement (Sakano et al., arXiv:1205.3005)."}, "notes": ["The bands, and so the gap, were made self-consistent with spin–orbit coupling, with no atom moved.", "The crystal has an inversion, which with time reversal keeps every level twofold, so no band's spins are split.", "The remaining notes are on the crystal's structure and ground state.", "r²SCAN binds monovalent Cu in halides too weakly against divalent Cu and the metal, by 0.3 to 0.5 eV for each Cu atom in our tests against measurement. So it makes the real CuCl, CuBr and CuI unstable, and halides with less Cu too stable.", "r²SCAN+rVV10 puts Cu's and Ag's filled d levels too high, so such a compound's gap is typically 1 to 2 eV too narrow, and can close."], "caution": "Some of these results are doubtful; see the notes after them.", "values": {"r²SCAN_gap_without_the_coupling_eV": 0.27, "r²SCAN_gap_with_the_coupling_eV": 0.26, "valence_top_at": "Γ", "conduction_bottom_at": "Γ", "valence_spin_splitting_meV": 0, "valence_spin_splitting_coefficient_α_eV_Å": 0, "conduction_spin_splitting_meV": 0, "conduction_spin_splitting_coefficient_α_eV_Å": 0}, "structure": {"cell": {"a": 12.932, "b": 7.378, "c": 7.439, "beta": 121.05}, "sites": [["Cs", "4i", 0.237, 0, 0.7208], ["Cu", "4i", 0.4365, 0, 0.2978], ["Hg", "2a", 0, 0, 0], ["Cl", "4i", 0.2472, 0, 0.2232], ["Cl", "8j", 0.0217, 0.2463, 0.2785]], "relaxed_in": "r²SCAN+rVV10", "starting_structure": "a calculated one from the Alexandria database"}, "ground_state": {"method": "r²SCAN+rVV10", "program": "dft", "energy_above_hull_meV_per_atom": 32, "magnetic_order": "none"}, "notes_on_the_results": {"notes": ["Without the coupling, the valence edge at Γ has three levels within 257 meV. With it, the second pair of levels there lies 181 meV lower than the first, and the third 301 meV lower. The closest fit to one threefold level has a split-off energy of 136 meV. That doesn't count as a value, since without the coupling another level lies only 27 meV beyond them, and may be among those pairs.", "Without the coupling, the conduction edge isn't a threefold level that lies clear of the other bands, so it gets no split-off energy."]}, "run_times": {"this_property": ["r²SCAN single point, 2 runs (11 atoms): 11 s (3×3×3 k-mesh) and 25 s (5×5×5 k-mesh) on 4 vCPUs (Intel Xeon).", "r²SCAN single point with band energies (11 atoms, 72 k-points, bands at 114 k-points): 23 s on 16 vCPUs (Intel Xeon).", "r²SCAN single point with band energies (11 atoms, 72 k-points, bands at 5 k-points): 20 s on 4 vCPUs (Intel Xeon).", "r²SCAN+SOC single point with band energies (11 atoms, 48 k-points, with a search for the band edges over many further k-points): 32 s on 16 vCPUs (Intel Xeon).", "Together these used 18 vCPU-minutes."]}}